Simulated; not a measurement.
{"formula": "KMn2Cr3Te8", "space_group": "C2/m", "property": "plasma frequency and Fermi velocity", "method": {"name": "r²SCAN+rVV10", "program": "The DFT code and BoltzTraP2 26.3.1", "known_error": "In our tests on 28 metals, its plasma frequencies missed the measured ones by 13% in the median and were mostly too high, most of all in the magnets Fe and FeSn, at 1.7 and 2.6 times the measured."}, "notes": ["BoltzTraP2 interpolated the bands from 1231 irreducible k-points. The sums over the Fermi surface are at 300 K, without spin–orbit coupling. The plasma frequency is Drude's, unscreened. All electrons are taken to have one mean free path λ, which isn't calculated. Correlations that make electrons heavier are left out.", "These are the figures of the magnetic order that is given, and can change much with that order.", "The remaining notes are on the crystal's structure and ground state.", "r²SCAN+rVV10 can give a metal moments that are too large, or that the real one lacks, and can choose the wrong order."], "structure": {"cell": {"a": 20.334, "b": 3.982, "c": 9.686, "beta": 105.02}, "sites": [["K", "2a", 0, 0, 0], ["Mn", "4i", 0.2054, 0, 0.8415], ["Cr", "2d", 0, 0.5, 0.5], ["Cr", "4i", 0.1593, 0, 0.4888], ["Te", "4i", 0.0716, 0, 0.6616], ["Te", "4i", 0.2595, 0, 0.3441], ["Te", "4i", 0.3378, 0, 0.0052], ["Te", "4i", 0.4129, 0, 0.6733]], "relaxed_in": "r²SCAN+rVV10", "starting_structure": "a calculated one, made by putting other elements into a structure from the Materials Project or the Crystallography Open Database and relaxing it with the learned potential PET-OMat"}, "values": {"plasma_frequency_eV": 1.95, "rms_fermi_velocity_1e5_m_per_s": 3.21, "resistivity_times_mean_free_path_1e-16_ohm_m2": 44.6, "lowest_plasma_frequency_eV": 1.35, "highest_plasma_frequency_eV": 2.56, "resistivity_times_mean_free_path_along_best_axis_1e-16_ohm_m2": 27.1, "resistivity_times_mean_free_path_along_worst_axis_1e-16_ohm_m2": 80.6, "spin_polarisation_of_current_percent": 84}, "ground_state": {"method": "r²SCAN+rVV10", "program": "dft", "energy_above_hull_meV_per_atom": 13, "magnetic_order": "ferromagnetic"}, "notes_on_the_results": {"notes": ["The plasma frequency is 2.56 eV along b, 1.73 at 21° from [10−1] and 1.35 at 19° from [101], with a root mean square of 1.95.", "The resistivity times λ is 27.1 × 10⁻¹⁶ Ω m² along b, 55.7 at 18° from [10−1] and 80.6 at 22° from [101], with a harmonic mean of 44.6.", "The mean plasma frequency is 1.87 eV for the majority spin and 0.56 eV for the minority spin, which add in squares. In these sums the two spins have 0.34 and 0.05 states per eV and atom, with root-mean-square velocities of 3.28 and 2.64 × 10⁵ m/s. With one relaxation time, the current's spin polarisation is 84%, in favour of the majority spin."]}, "run_times": {"this_property": ["r²SCAN+rVV10 single point with band energies, 9 runs (14 atoms, 300 k-points, spin-polarised): from 62 s to 4.3 min (both of those: bands at 320 k-points) on 16 vCPUs, summing to 24 min.", "BoltzTraP2, band interpolation and Boltzmann transport, 4 runs (14 atoms, 11 bands): from 2 s (60 irreducible k-points) to 8 s (1,231 irreducible k-points) on 4 vCPUs (AMD EPYC), summing to 17 s.", "Together these used 6.3 vCPU-hours."]}}